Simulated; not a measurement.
{"formula": "Ca3RuN3", "space_group": "Cmcm", "property": "relaxed structure and formation energy", "method": {"name": "r²SCAN", "program": "dft", "known_error": "On compounds other than oxides and halides in our tests, it missed measured formation enthalpies by 0.06 eV per atom and volumes by 1.6% on average. Its competing phases and elements may have used any of our builds. Put on one zero, their energies agreed within 0.13 meV per atom in nine of ten, but about one magnetic run in fifty ended in another state."}, "notes": ["A learned potential took the relaxation's first steps, and DFT finished it. No distortion of lower symmetry was looked for, except any that an order of spins or orbitals brings, so the crystal may be unstable against one.", "The hull is built from a list of measured and predicted phases of these elements, in the same method. Most of those were relaxed by a learned potential and then loosely by DFT, which in a few left the potential's cell as it was.", "In our tests the cohesive energies of 22 transition metals missed by 0.4 eV per atom on average, and a compound carries its elements' errors in proportion.", "A label such as Ca1 counts that element's sites, in the structure's order.", "The formation energy is relative to fcc Ca, hcp Ru and N₂ molecules.", "The calculation leaves out spin–orbit coupling, which is strong on Ru, and can change or remove the moments, and with them the order and any gap.", "r²SCAN can choose the wrong magnetic order, or give one to a crystal that really has none."], "caution": "Some of these results are doubtful; see the notes after them.", "values": {"formation_energy_eV_per_atom": -0.874, "energy_above_hull_meV_per_atom": 0, "cohesive_energy_eV_per_atom": 4.72, "band_gap_eV": 0.05, "gap_is_direct": false, "least_direct_gap_eV": 0.12, "density_g_per_cm3": 4.0, "volume_Å3_per_atom": 15.63, "magnetic_order": "antiferromagnetic", "kind_of_order_is_decided_in_this_method": true, "net_moment_μB_per_formula_unit": 0.0, "dimensions_of_bonding": 3, "is_polar": false, "nearest_neighbours_Å": {"Ru–N": 1.86, "Ca–N": 2.35}, "neighbours": {"Ca1": "5 N (1 at 2.35, 2 at 2.50 and 2 at 2.53 Å) [CaN₅ square pyramid]", "Ca2": "5 N at 2.42 to 2.77 Å [CaN₅ square pyramid]", "Ru": "3 N (2 at 1.86 and 1 at 1.93 Å) [RuN₃ trigonal plane]", "N1": "1 Ru at 1.93 Å and 5 Ca (1 at 2.35, 2 at 2.42 and 2 at 2.50 Å)", "N2": "1 Ru at 1.86 Å and 5 Ca at 2.48 to 2.77 Å"}, "shortest_distances_of_other_pairs_Å": {"Ca–Ru": 3.13, "Ca–Ca": 3.31}, "lowest_mixture_of_other_formulas": [{"formula": "Ca2RuN2", "space_group": "C2/m", "share_of_atoms": 0.571, "formation_energy_eV_per_atom": -0.728, "structure_is_by_analogy": true}, {"formula": "Ca6RuN5", "space_group": "Cmcm", "share_of_atoms": 0.343, "formation_energy_eV_per_atom": -0.864, "structure_is_by_analogy": true}, {"formula": "CaN2", "space_group": "I4/mmm", "share_of_atoms": 0.086, "formation_energy_eV_per_atom": -0.648, "structure_is_from": "the Materials Project"}], "energy_above_that_mixture_meV_per_atom": -107}, "structure": {"cell": {"a": 8.51, "b": 10.323, "c": 4.983}, "sites": [["Ca", "4c", 0, 0.1058, 0.25], ["Ca", "8g", 0.2157, 0.3831, 0.25], ["Ru", "4c", 0, 0.6907, 0.25], ["N", "4c", 0, 0.8779, 0.25], ["N", "8g", 0.2031, 0.6232, 0.25]], "relaxed_in": "r²SCAN", "before_relaxation": {"source": "a calculated one from the Alexandria database", "space_group": "Cmcm", "cell": {"a": 8.55, "b": 10.429, "c": 5}, "sites": [["Ca", "4c", 0, 0.1063, 0.25], ["Ca", "8g", 0.2149, 0.384, 0.25], ["Ru", "4c", 0, 0.693, 0.25], ["N", "4c", 0, 0.878, 0.25], ["N", "8g", 0.2023, 0.6212, 0.25]]}}, "notes_on_the_results": {"notes": ["Through its 5 N, Ca1 shares edges with 8 Ca, and corners with 4 Ca (Ca–N–Ca 80 to 172°) and 5 Ru. Through its 5 N, Ca2 shares edges with 7 Ca and 1 Ru, and corners with 6 Ca (Ca–N–Ca 80 to 177°) and 3 Ru. Through its 3 N, Ru shares edges with 2 Ca, and corners with 11 Ca.", "Learned potentials relaxed some other structures of this formula and put them higher, and DFT didn't calculate them, so one may still be lower. The nearest is in space group P6_3/m, and is estimated to lie about 30 meV per atom higher.", "The relaxed crystal is itself among the listed phases, one from Alexandria.", "The band gap is indirect, from the zone-boundary point k = (0, 1, 0) to a point near k = (0.53, 0, 0). The least direct gap lies at a point near k = (0.56, 0, 0). Here k is in the reciprocal axes of the conventional cell.", "Calculated moments can open a gap as narrow as this crystal's in one that is really a metal, as r²SCAN's do in TaSe₂, though a real gap may also be wider."]}, "run_times": {"relaxation_and_ground_state": ["The learned potential PET-MAD, first guess at the structure, which DFT may not use (14 atoms): 12 s on 4 vCPUs (AMD EPYC).", "r²SCAN single point, 2 runs (14 atoms): 14 s (200 k-points, light settings) and 16 s (48 k-points, spin-polarised) on 4 vCPUs (AMD EPYC).", "r²SCAN single point, 15 runs (spin-polarised): from 8 s (14 atoms, 200 k-points, light settings) to 29 s (28 atoms, 126 k-points, light settings) on 16 vCPUs (AMD EPYC), summing to 4.1 min.", "r²SCAN relaxation, 2 runs (14 atoms, spin-polarised): 18 s (90 k-points, 6 steps) and 25 s (192 k-points, 7 steps) on 16 vCPUs (AMD EPYC).", "r²SCAN single point with band energies, 3 runs (14 atoms, 432 k-points, spin-polarised): from 27 s (bands at 12 k-points) to 64 s (bands at 186 k-points) on 16 vCPUs (AMD EPYC), summing to 2.0 min.", "Together these used 1.9 vCPU-hours."]}}